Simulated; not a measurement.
{"formula": "Cs5LiFe2F12", "space_group": "R-3m", "property": "orbital make-up of the electronic states", "method": {"name": "r²SCAN+U (U = 2.5 eV on Fe), with Löwdin's projections of the states", "program": "our DFT code", "known_error": "In our tests on eleven compounds of Cr to Ni, VASP's U, which acts on other orbitals than our DFT code's, gave the d states 1 to 9 points more of the valence edge, in one made the lowest empty state another band's, and moved the d states' centre up by up to 0.4 eV and the anion's p down by up to 0.6 in the five where those were compared, while another choice of orbitals often changes a share by 10 to 60% of itself."}, "notes": ["Our DFT code projects the states on free atoms' orbitals, made orthogonal by Löwdin's method, and our own script averages over energy, so counts and shares are approximate.", "A shell's centre is the mean energy of the middle 80% of its filled states, over all its element's atoms, and its marks are the means around their 10% and 90% points. Its count includes its share of the bonds, so a formally empty shell has one too.", "What a shell has below the lowest energy that is counted, as in the 2s bands of N, O and F, is left out, so its count can be short.", "Energies are from the valence-band top, and states are counted down to −12 eV, or −17 for Cs 5p. A shell may have gaps between its marks, so its centre is a mean and needn't be a level. Weight in a distant band can pull a mark far out, and the centre too.", "The U lowers the filled states of the shell that it acts on and raises the empty ones, so these figures depend on its size.", "The shares of the highest filled and the lowest empty state are means over any states that are degenerate with them. Those within 0.3 eV can differ, since a flatter band nearby can outweigh that state.", "The rest of the states lies in shells that aren't named, such as most elements' outer s, or in no orbital, as between the atoms. Most metals' empty p shells aren't projected on, so their neighbours' counts and shares take in part of that weight.", "The empty d shell of Cs isn't projected on, so the other atoms' shares take in part of that weight.", "These states are calculated without spin–orbit coupling, which would split Cs 5p.", "The remaining notes are on the crystal's structure and ground state.", "In our tests on five chlorides and bromides, the gap in r²SCAN with a U was up to 1.5 eV too narrow. We have tested no fluoride, whose gap may be several eV too narrow.", "r²SCAN+U can choose the wrong magnetic order, or give one to a crystal that really has none."], "caution": "The crystal's structure or ground state is in some doubt; see the notes after the results.", "structure": {"cell": {"a": 6.322, "c": 34.301}, "sites": [["Cs", "3a", 0, 0, 0], ["Cs", "6c", 0, 0, 0.135], ["Cs", "6c", 0, 0, 0.268], ["Li", "3b", 0, 0, 0.5], ["Fe", "6c", 0, 0, 0.4237], ["F", "18h", 0.1386, 0.8614, 0.4609], ["F", "18h", 0.1476, 0.8524, 0.6062]], "relaxed_in": "r²SCAN+U (U = 2.5 eV on Fe)", "starting_structure": "a calculated one from the Open Quantum Materials Database"}, "values": {"filled_shells": {"Cs 5p": {"electrons_per_atom": 6.0, "centre_eV": -5.29, "lower_mark_eV": -5.8, "upper_mark_eV": -4.1}, "Fe 3d": {"electrons_per_atom": 5.5, "centre_eV": -4.86, "lower_mark_eV": -6.1, "upper_mark_eV": -1.0}, "F 2p": {"electrons_per_atom": 5.8, "centre_eV": -1.81, "lower_mark_eV": -3.6, "upper_mark_eV": -0.9}}, "shares_within_0.3_eV_of_the_valence_band_top_percent": {"F 2p": 73, "Fe 3d": 24, "the rest": 3}, "shares_within_0.3_eV_of_the_conduction_band_bottom_percent": {"Fe 3d": 91, "F 2p": 8, "the rest": 1}, "shares_of_the_highest_filled_state_percent": {"F 2p": 73, "Fe 3d": 25, "the rest": 2}, "shares_of_the_lowest_empty_state_percent": {"Fe 3d": 91, "F 2p": 7, "the rest": 1}}, "ground_state": {"method": "r²SCAN+U", "program": "our DFT code", "energy_above_hull_meV_per_atom": 0, "magnetic_order": "antiferromagnetic", "kind_of_order_is_decided_in_this_method": false}, "notes_on_the_results": {"notes": ["The highest energy at which Cs 5p holds most of the states is −4.82 eV, and the next band begins 0.90 eV above that.", "The remaining notes are on the crystal's structure and ground state.", "The crystal's relaxation moved far from the starting structure.", "The magnetic order is undecided, since the lowest states are too close to rank with confidence.", "The gap depends on the order: in r²SCAN+U and on the same k-points, another state, with a net moment of 10.0 μB per formula unit, has a gap that is 0.10 eV narrower."]}, "run_times": {"this_property": ["Our DFT code, r²SCAN+U single point with density of states (20 atoms, 5×5×5 k-mesh, 10×10×10 k-mesh for the density of states, spin-polarised): 4.5 min on 16 vCPUs (Intel Xeon)."]}}